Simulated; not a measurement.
{"formula": "InTiSe2", "space_group": "R-3m", "property": "electric field gradients and quadrupole couplings", "method": {"name": "r²SCAN", "program": "dft", "known_error": "In our tests on 74 crystals, none a known magnet or with a U, 83 quadrupole couplings lay typically 10% from the measured ones, but small ones can be far off, and in four salts with nearly degenerate d orbitals Fe's Mössbauer splittings were mostly 1.6 to 3 times too large."}, "notes": ["The gradients are for atoms at rest. Vzz is the tensor's principal value of largest size. A coupling is the size of eQVzz/h, for the isotope's tabulated quadrupole moment Q (Stone, IAEA, INDC(NDS)-0833, 2021).", "Spin–orbit coupling is left out, which can move the gradients at and beside In. In our tests it moved some heavy elements' by next to nothing, and Bi's in Bi₂Se₃ by over half.", "The gradients are those of the magnetic state, whose order, uneven filling of the orbitals or slight distortion can give a site a gradient or an asymmetry that the structure's symmetry forbids. Where it makes a site's atoms differ, the largest is given. An NQR line leaves out the hyperfine field of that order, which would split it."], "caution": "Some of these results are doubtful; see the notes after them.", "values": {"sites": {"In": {"Vzz_1e21_V_per_m2": 7.13, "asymmetry": 0.0, "Vzz_axis": "along c (towards a neighbouring Se)", "isotope": "115In", "quadrupole_coupling_size_MHz": 133, "highest_NQR_line_MHz": 22.2}, "Ti": {"Vzz_1e21_V_per_m2": -2.38, "asymmetry": 0.0, "isotope": "49Ti", "quadrupole_coupling_size_MHz": 14.2, "highest_NQR_line_MHz": 3.05}, "Se": {"Vzz_1e21_V_per_m2": 3.68, "asymmetry": 0.0}}}, "structure": {"cell": {"a": 3.523, "c": 27.404}, "sites": [["In", "3a", 0, 0, 0], ["Ti", "3b", 0, 0, 0.5], ["Se", "6c", 0, 0, 0.1106]], "relaxed_in": "r²SCAN", "starting_structure": "a calculated one from the Alexandria database"}, "ground_state": {"method": "r²SCAN", "program": "dft", "energy_above_hull_meV_per_atom": 47, "magnetic_order": "ferromagnetic", "kind_of_order_is_decided_in_this_method": false}, "notes_on_the_results": {"notes": ["By Löwdin's projections, In's p orbital along the axis of Vzz holds 0.38 electrons, and the two across it 0.54 each on average. These counts move charge from anions to cations, so they compare only between sites with like neighbours, and to about 0.03 electron. In our tests an imbalance of under 0.2 electron followed the gradient poorly.", "At Ti and Se, a coarser mesh of k-points may change the gradient by up to a quarter, or by 0.04 × 10²¹ V/m² where it is small.", "The remaining notes are on the crystal's structure and ground state.", "The magnetic order is undecided, since the lowest states are too close to rank with confidence. DFT often gives a metal weak moments that the real one lacks, so this one's may not be real."]}, "run_times": {"this_property": ["r²SCAN single point with electric field gradients, 2 runs (4 atoms, spin-polarised): 46 s (4,563 k-points) and 2.4 min (11,664 k-points) on 16 vCPUs (AMD EPYC).", "r²SCAN single point (4 atoms, 2,700 k-points, spin-polarised): 45 s on 16 vCPUs (AMD EPYC).", "Together these used 62 vCPU-minutes."]}}